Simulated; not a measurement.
{"formula": "MgNi3B2", "space_group": "P6_422", "property": "Seebeck coefficient against doping and temperature", "of": {"carriers": "electrons"}, "method": {"name": "Boltzmann equation at a constant relaxation time, on r²SCAN's bands with spin–orbit coupling", "program": "The DFT code and BoltzTraP2 26.3.1", "known_error": "In our tests on six undoped semimetals at 300 K, it had the wrong sign in four, and missed the measured coefficients by 9 to 177 μV/K. In later tests with the DFT code on ScAs and WSi₂, whose bands overlap by over 1 eV, it had the right signs, and missed their small coefficients by up to 7 μV/K. Our only test on a doped crystal whose bands overlap by over 0.1 eV in r²SCAN was Cu₃SbSe₄, which is really a semiconductor, and there it missed measured coefficients by up to 340 μV/K. Our checks add no k-points between the lines that a note describes, so a value can occasionally be off by several times what they show, above all where many bands cross near an edge, as in a supercell."}, "notes": ["Each mass is that of one parabolic band with as many electrons and the same conductivity or Seebeck coefficient. Those are of the electrons alone, and count the undoped crystal's own among them.", "The values without an axis are for grains of all orientations side by side.", "While one sign of carrier conducts, the coefficient depends on how the relaxation time changes with energy, and not on its length. The second set of values has scattering in proportion to the density of states, which in doped crystals missed measurements by more, nearly always falling short, and sometimes had the wrong sign. Among undoped semimetals it had the measured sign in CoSi, NbP, NbAs, TaAs and ScAs, but on r²SCAN's bands not in Fe₂VAl.", "Doping only moves the Fermi level in the static crystal's bands, which is crude at 10²¹ per cm³. Phonon drag and polarons are left out, and whether the crystal can be so doped or so heated isn't calculated."], "caution": "Some of these results are doubtful; see the notes after them.", "structure": {"cell": {"a": 4.843, "c": 8.693}, "sites": [["Mg", "3a", 0, 0, 0], ["Ni", "3d", 0.5, 0, 0.5], ["Ni", "6f", 0.5, 0, 0.2076], ["B", "6i", 0.3868, 0.7736, 0]], "relaxed_in": "r²SCAN", "starting_structure": "a calculated one from the Materials Project"}, "values": {"net_doping_per_cm3": [1e+18, 1e+19, 1e+20, 1e+21], "seebeck_coefficient_microvolt_per_K": {"300 K": [28, 28, 26, -2], "600 K": [35, 34, 32, 8], "900 K": [26, 26, 24, 9]}, "seebeck_coefficient_with_scattering_by_density_of_states_microvolt_per_K": {"300 K": [14, 14, 15, 20], "600 K": [12, 12, 12, 11], "900 K": [8, 8, 8, 2]}, "seebeck_coefficient_by_axis_microvolt_per_K": {"a": {"300 K": [31, 31, 27, -21], "600 K": [27, 27, 24, -14], "900 K": [8, 8, 6, -15]}, "c": {"300 K": [25, 25, 24, 18], "600 K": [43, 43, 43, 37], "900 K": [51, 51, 50, 44]}}, "conductivity_over_relaxation_time_1e18_per_ohm_m_s": {"300 K": [65, 64, 63, 58], "600 K": [76, 76, 75, 71], "900 K": [88, 88, 87, 84]}, "conductivity_over_relaxation_time_by_axis_1e18_per_ohm_m_s": {"a": {"300 K": [47, 47, 46, 44], "600 K": [62, 62, 61, 60], "900 K": [76, 76, 76, 76]}, "c": {"300 K": [100, 100, 98, 85], "600 K": [100, 100, 100, 92], "900 K": [110, 110, 110, 100]}}, "undoped_seebeck_coefficient_microvolt_per_K": {"300 K": 28, "600 K": 35, "900 K": 26}, "undoped_seebeck_coefficient_with_scattering_by_density_of_states_microvolt_per_K": {"300 K": 14, "600 K": 12, "900 K": 8}, "undoped_seebeck_coefficient_by_axis_microvolt_per_K": {"a": {"300 K": 31, "600 K": 27, "900 K": 8}, "c": {"300 K": 25, "600 K": 43, "900 K": 51}}, "undoped_conductivity_over_relaxation_time_1e18_per_ohm_m_s": {"300 K": 65, "600 K": 76, "900 K": 88}, "undoped_conductivity_over_relaxation_time_by_axis_1e18_per_ohm_m_s": {"a": {"300 K": 47, "600 K": 62, "900 K": 76}, "c": {"300 K": 100, "600 K": 100, "900 K": 110}}, "undoped_carriers_of_each_sign_per_cm3": {"300 K": 9e+20, "600 K": 1.2e+21, "900 K": 1.7e+21}, "fermi_level_above_the_conduction_band_bottom_eV": {"300 K": [0.2, 0.2, 0.21, 0.25], "600 K": [0.21, 0.21, 0.21, 0.25], "900 K": [0.21, 0.21, 0.22, 0.25]}, "conductivity_mass_in_electron_masses": {"300 K": [1.1, 1.1, 1.1, 1.2], "600 K": [1.2, 1.2, 1.2, 1.2], "900 K": [1.3, 1.3, 1.3, 1.3]}, "seebeck_mass_in_electron_masses": {"300 K": [1.6, 1.6, 1.7, 2.7], "600 K": [2.2, 2.2, 2.3, 2.6], "900 K": [2.4, 2.4, 2.4, 2.6]}, "highest_power_factor_over_relaxation_time_1e10_W_per_m_K2_s": {"300 K": null}, "doping_at_that_power_factor_per_cm3": {"300 K": null}, "seebeck_coefficient_at_that_power_factor_microvolt_per_K": {"300 K": null}, "overlap_of_these_bands_eV": 0.41}, "ground_state": {"method": "r²SCAN", "program": "dft", "energy_above_hull_meV_per_atom": 0, "magnetic_order": "none"}, "notes_on_the_results": {"notes": ["The undoped crystal's own electrons and holes change the coefficient by 10 μV/K or more up to 10²¹ per cm³ at 300 K, up to 10²¹ at 600 K and up to 10²¹ at 900 K, and the second set's often at heavier doping and lower temperature too. Those values, of which some even have their sign reversed, hang on the overlap, and on giving electrons and holes the same relaxation time. r²SCAN can close a real gap.", "The bands have an overlap of 0.41 eV, against an overlap of 0.42 eV without spin–orbit coupling. A narrow gap or an overlap can change much with the method, and these results with it.", "Within 0.3 eV of their bottom, the conduction bands have minima at a point near k = (0.07, 0.07, 0.5) (one valley, in one spin–orbit branch), at a point near k = (0.05, 0.05, 0.5) (one valley, in one spin–orbit branch), at A (one valley, 0.17 eV higher) and at M (3 valleys, 0.27 eV higher). Here k is in the reciprocal axes of the conventional cell. Valleys with a barrier of under 15 meV between them count as one. Where the coupling parts the spins, a valley that is named for a point may lie beside it. Where two bands cross, the interpolation can make the crossing look like a valley.", "The sums count the calculated bands' states within 1.2 eV of the band edges, with BoltzTraP2's limit on the Fermi function's argument (fd._FD_XMAX) set to 60. For the second set, our script finds the mean squared velocity at each energy in bins of 0.005 meV, on up to eight randomly shifted k-meshes.", "BoltzTraP2 interpolated the bands from 2,048 k-points that symmetry leaves distinct, and misses further points near the edges by about 1 meV. The crystal's lattice planes lie up to 8.7 Å apart, so each k-point near a band edge was put on a line of 20 across the zone, at right angles to those planes. As a check, the sums were repeated with lines of half as many, and with a Fourier series that is smoother from one line to the next, and on a coarser mesh of the interpolated bands, each time with other random shifts. That changes the given tables of Seebeck coefficients and conductivities by 1% or less, with a coefficient's size taken as at least 86 μV/K and at most 500. Any that it changes by over 5%, or doesn't give, is null, as is an axis's coefficient wherever its conductivity is. So is any mass or power factor that rests on one, or itself changes by over 10%, or whose best doping isn't settled.", "If the real crystal has a gap, even HSE06 may leave it too narrow or closed, since the structure was relaxed without one, which can move the bonds that set it.", "The undoped values hang on the overlap, and the coefficient above all on the assumption that electrons and holes have the same relaxation time.", "The highest power factor is sought among the dopings of 10¹⁷ to 10²¹ per cm³ that give the coefficient the carriers' own sign, and leave the Fermi level within 0.5 eV of the overlap. At 600 and 900 K there is no such doping."]}, "run_times": {"this_property": ["r²SCAN+SOC single point with band energies, 14 runs (18 atoms, 405 k-points): from 56 s (bands at 30 k-points) to 2.7 min (bands at 168 k-points) on 16 vCPUs, summing to 28 min.", "BoltzTraP2, band interpolation and Boltzmann transport, 4 runs (18 atoms, 34 bands): from 2.3 min to 5.1 min (both of those: 2,048 irreducible k-points) on 4 vCPUs (AMD EPYC), summing to 14 min.", "BoltzTraP2, band interpolation and search for valleys (18 atoms, 34 bands, 541 irreducible k-points): 37 s on 4 vCPUs (AMD EPYC).", "Together these used 8.4 vCPU-hours."]}}